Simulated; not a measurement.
{"formula": "Fe2Ni3Pt2", "space_group": "C2/m", "property": "magnetic ground state among collinear orders", "method": {"name": "r²SCAN", "program": "dft", "known_error": "On metals of V to Ni other than oxides and halides in our tests, it told rightly whether a magnet has a net moment or is an antiferromagnet in 82 of 96, made strong magnets' net moments 14% too large on average, and gave moments to 13 of 22 that have no magnetic order. Its competing phases and elements may have used any of our builds. Put on one zero, their energies agreed within 0.13 meV per atom in nine of ten, but about one magnetic run in fifty ended in another state."}, "notes": ["The moments are spins alone, and a site's is that within a sphere whose radius is about 0.4 of its atom's shortest bond.", "A label such as Ni1 counts that element's sites, in the structure's order.", "The values with spin–orbit coupling rest on a further run, with no atom moved and the spins started along c. All the others leave it out.", "Moments that are too large can reverse the polarisation's sign, as they do in iron.", "r²SCAN puts the magnetic metals Cr, Fe and Co too low in energy beside many of their compounds, so one that has been made can seem unstable, most of all where that element is among its competing phases.", "In our tests r²SCAN made most magnetic metals' net moments too large, a few by over half. A weak moment can be several times too large, and even a large one may not be real."], "caution": "Some of these results are doubtful; see the notes after them.", "structure": {"cell": {"a": 8.304, "b": 3.643, "c": 5.831, "beta": 97.46}, "sites": [["Fe", "4i", 0.1418, 0, 0.4157], ["Ni", "2a", 0, 0, 0], ["Ni", "4i", 0.2894, 0, 0.8578], ["Pt", "4i", 0.4241, 0, 0.2785]], "relaxed_in": "r²SCAN", "starting_structure": "a calculated one from the Alexandria database"}, "values": {"magnetic_order": "ferromagnetic", "kind_of_order_is_decided_in_this_method": true, "net_moment_μB_per_formula_unit": 9.16, "magnetisation_T": 1.22, "site_moments_μB": {"Fe": 3.19, "Ni1": 0.79, "Ni2": 0.83, "Pt": 0.39}, "spin_polarisation_at_fermi_level_percent": -68, "with_spin_orbit": {"sizes_of_spin_moments_μB": {"Fe": 3.18, "Ni": 0.8, "Pt": 0.39}, "net_spin_moment_μB_per_formula_unit": 9.11}, "without_it_on_the_same_k_points": {"sizes_of_spin_moments_μB": {"Fe": 3.19, "Ni": 0.82, "Pt": 0.39}, "net_spin_moment_μB_per_formula_unit": 9.17}, "list_of_orders": [{"order": "parallel spins", "energy_meV_per_magnetic_atom": 0}, {"order": "spins opposed in none of the Fe–Fe pairs at 2.66 Å, none at 3.64 Å and all at 5.11 Å", "energy_meV_per_magnetic_atom": 63}, {"order": "spins opposed in all of the Fe–Fe pairs at 2.66 Å, none at 3.64 Å and none at 5.11 Å", "energy_meV_per_magnetic_atom": 72}, {"order": "spins opposed in 1/3 of the Fe–Fe pairs at 2.66 Å, none at 3.64 Å and none at 5.11 Å", "energy_meV_per_magnetic_atom": 77}]}, "ground_state": {"method": "r²SCAN", "program": "dft", "energy_above_hull_meV_per_atom": 76}, "notes_on_the_results": {"notes": ["By their coarse meshes of k-points, the list's energies can be several meV off.", "The polarisation is averaged over about 0.1 eV, and is negative since it favours the minority spin.", "This is the lowest state found from 15 collinear starts. The list's distances and energies, per Fe or Ni atom, are from rougher runs with fewer k-points, on the structure relaxed from parallel spins. With the two compared states relaxed and with the full k-points, the best other state lies 61 meV per Fe or Ni atom higher. The list leaves out further states, from +88 up."]}}